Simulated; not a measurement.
{"formula": "NiPt4", "space_group": "I4/m", "property": "surface energy and work function", "of": {"face": "(1 1 0)", "termination": "half a plane of Ni, with Pt at 0.84 Å beneath it as cut"}, "method": {"name": "r²SCAN on a slab", "program": "dft", "known_error": "In our r²SCAN tests on four faces of Fe and Ni, work functions were 0.25 to 1.0 eV too low, and Fe's mean surface energy matched measurement; other magnets' are untested."}, "notes": ["The slab was started in the crystal's magnetic order, and no other was tried at the face.", "The surface stress is rough: in our test on one face of a metal, it went from 0.8 to 1.9 N/m with the mesh and the thickness.", "The moments are sizes, for each element's outermost atoms, however deep those lie. Each is within a sphere whose radius is about 0.4 of its atom's shortest bond, so a change in that bond at the face changes the value by that alone.", "The cut leaves half of one plane on each side, and a face that ends in a whole plane can have very different values.", "The cut breaks 35.7 Ni–Pt (2.72 to 2.74 Å) and 23.8 Pt–Pt (2.71 to 2.73 Å) bonds per nm², for the two new faces together.", "The slab is bare and stoichiometric. A learned potential (PET-OMat) chose its cut and starting positions, from which r²SCAN relaxed it. A reconstruction may have been missed, and no other thickness was tried.", "The values leave out spin–orbit coupling.", "The remaining notes are on the crystal's structure and ground state.", "r²SCAN can give a metal moments that are too large, or that the real one lacks, and can choose the wrong order."], "caution": "Some of these results are doubtful; see the notes after them.", "values": {"surface_energy_J_per_m2": 2.09, "work_function_eV": 5.02, "tensile_surface_stress_averaged_over_directions_N_per_m": 2.6, "outer_atoms_move_out_from_slab_middle_A": {"Ni": -0.31}, "moment_within_spheres_of_topmost_atoms_μB": {"Ni": 1.14, "Pt": 0.28}, "their_moment_within_spheres_in_the_crystal_μB": {"Ni": 1.05, "Pt": 0.39}}, "structure": {"cell": {"a": 6.119, "c": 3.883}, "sites": [["Ni", "2a", 0, 0, 0], ["Pt", "8h", 0.2023, 0.3963, 0]], "relaxed_in": "r²SCAN", "starting_structure": "a calculated one from the Alexandria database", "slab": {"atoms": 30, "thickness_A": 13.0, "surface_cell": {"a": 4.74, "b": 7.26, "gamma": 77.6}}}, "ground_state": {"method": "r²SCAN", "program": "dft", "energy_above_hull_meV_per_atom": 33, "magnetic_order": "ferromagnetic"}, "notes_on_the_results": {"notes": ["The crystal itself has a stress across the face that comes to 0.5 N/m, so the surface stress may be off by about as much.", "Another cut of this face gives 2.1 J/m², as the mean of its two sides."]}, "run_times": {"this_property": ["The learned potential PET-OMat, first guess at the structure, which DFT may not use (5 atoms): 11 s on 4 vCPUs (Intel Xeon).", "The learned potential PET-OMat, screening and relaxations of candidate slabs, 3 runs (at most 96 atoms): from 30 s (1 face) to 2.3 min (15 faces) on 16 vCPUs (AMD EPYC), summing to 3.3 min.", "r²SCAN relaxation in a fixed cell (25 atoms, 40 k-points, spin-polarised, cell with vacuum, 5 steps): 6 s on one H100 GPU.", "r²SCAN relaxation in a fixed cell (20 atoms, 64 k-points, spin-polarised, cell with vacuum, 5 steps): 2.6 min on 16 vCPUs (AMD EPYC).", "r²SCAN single point (25 atoms, 96 k-points, spin-polarised, cell with vacuum): 8 s on one H100 GPU.", "r²SCAN single point, 2 runs (5 atoms, spin-polarised): 3.2 min (2,784 k-points) and 4.0 min (2,880 k-points) on 4 vCPUs.", "r²SCAN single point (20 atoms, 144 k-points, spin-polarised, cell with vacuum): 3.9 min on 16 vCPUs (Intel Xeon 6975P-C).", "r²SCAN relaxation in a fixed cell, 3 runs (spin-polarised, cell with vacuum): from 76 s (15 atoms, 100 k-points, 5 steps) to 4.7 min (40 atoms, 32 k-points, 6 steps) on 16 vCPUs (Intel Xeon), summing to 11 min.", "r²SCAN single point, 6 runs (spin-polarised): from 90 s (15 atoms, 196 k-points, cell with vacuum) to 6.0 min (40 atoms, 72 k-points, cell with vacuum) on 16 vCPUs (Intel Xeon), summing to 20 min.", "Together these used 11 vCPU-hours and 14 s of an H100.", "These runs were for 5 cuts of its faces together."]}}